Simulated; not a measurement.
{"formula": "C6H5O3N", "space_group": "P2_1", "property": "spin–orbit splittings at the band edges", "method": {"name": "r²SCAN with spin–orbit coupling", "program": "dft", "known_error": "In our tests on 11 semiconductors with no atom heavier than tellurium, r²SCAN's split-off energies were typically 5% under the measured ones (in Carrier and Wei, arXiv:cond-mat/0403409), while its gaps are usually too narrow, and its spin splittings have had only one test against measurement (Sakano et al., arXiv:1205.3005)."}, "notes": ["The bands, and so the gap, were made self-consistent with spin–orbit coupling, with no atom moved.", "Coordinates of k are in the reciprocal axes of the conventional cell.", "The remaining notes are on the crystal's structure and ground state.", "In a crystal of molecules, the gap in r²SCAN+rVV10 was typically 35 to 45% narrower than by G₀W₀ in our tests."], "caution": "The crystal's structure or ground state is in some doubt; see the notes after the results.", "structure": {"cell": {"a": 3.641, "b": 6.818, "c": 11.091, "beta": 96.51}, "sites": [["C", "2a", -0.0051, 0, 0.149], ["C", "2a", 0.1834, 0.3346, 0.7902], ["C", "2a", 0.2548, 0.3454, 0.6688], ["C", "2a", 0.4157, 0.0113, 0.8063], ["C", "2a", 0.4137, 0.1827, 0.6175], ["C", "2a", 0.4925, 0.0166, 0.6865], ["H", "2a", 0.0508, 0.5947, 0.6655], ["H", "2a", 0.1921, 0.1532, 0.9405], ["H", "2a", 0.3831, 0.3892, 0.3501], ["H", "2a", 0.4705, 0.8864, 0.8652], ["H", "2a", 0.4737, 0.1877, 0.5241], ["O", "2a", 0.0454, 0.9789, 0.0407], ["O", "2a", 0.0841, 0.1463, 0.2169], ["O", "2a", 0.1675, 0.5059, 0.6041], ["N", "2a", 0.2668, 0.1687, 0.8528]], "relaxed_in": "r²SCAN+rVV10", "starting_structure": "a measured one from the Crystallography Open Database"}, "values": {"r²SCAN_gap_without_the_coupling_eV": 2.9, "r²SCAN_gap_with_the_coupling_eV": 2.9, "valence_top_at": "zone-boundary point k = (0, 0, 0.5)", "conduction_bottom_at": "zone-boundary point k = (0.5, 0, 0)", "valence_spin_splitting_meV": 0, "valence_spin_splitting_coefficient_α_eV_Å": "under 0.05", "conduction_spin_splitting_meV": 0, "conduction_spin_splitting_coefficient_α_eV_Å": "under 0.05"}, "ground_state": {"method": "r²SCAN+rVV10", "program": "dft", "energy_above_hull_meV_per_atom": 210, "magnetic_order": "none"}, "notes_on_the_results": {"notes": ["Without the coupling, neither edge is a threefold level that lies clear of the other bands, so no split-off energy is given.", "Spins at the valence edge: the band's two branches lie within 1 meV of each other. Near the zone-boundary point k = (0, 0, 0.5) they have no splitting that is linear in k, or one with a coefficient under 0.05 eV Å.", "Spins at the conduction edge: the band's two branches lie within 1 meV of each other. Near the zone-boundary point k = (0.5, 0, 0) they have no splitting that is linear in k, or one with a coefficient under 0.05 eV Å.", "The remaining notes are on the crystal's structure and ground state.", "Its volume ends 5% smaller than in the measured structure from which it began. The calculation leaves out thermal and zero-point expansion.", "Another structure of this formula, in space group P-1, made of separate C₆H₅O₃N molecules whose atoms are bonded differently, lies 35 meV per atom below the crystal."]}, "run_times": {"this_property": ["r²SCAN single point, 2 runs (30 atoms): 10 s (36 k-points) and 31 s (150 k-points) on 4 vCPUs.", "r²SCAN single point with band energies, 3 runs (30 atoms, 36 k-points): from 9 s (bands at 11 k-points) to 23 s (bands at 100 k-points) on 4 vCPUs (AMD EPYC), summing to 43 s.", "r²SCAN+SOC single point with band energies (30 atoms, 36 k-points, with a search for the band edges over many further k-points): 46 s on 16 vCPUs (AMD EPYC).", "Together these used 18 vCPU-minutes."]}}